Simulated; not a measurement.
{"formula": "Ge3Te2Se", "space_group": "P-3m1", "property": "relaxed structure and formation energy", "method": {"name": "r²SCAN+rVV10", "program": "dft", "known_error": "On compounds with a large volume per atom in our tests, it missed measured formation enthalpies by 0.06 eV per atom and volumes by 1.7% on average. Its competing phases and elements may have used one too. Put on one zero, their energies agreed within 0.13 meV per atom in nine of ten, but about one magnetic run in fifty ended in another state."}, "notes": ["The hull is built from a list of measured and predicted phases of these elements, in the same method. Most of those were relaxed by a learned potential and then loosely by DFT, which in a few left the potential's cell as it was.", "A label such as Ge1 counts that element's sites, in the structure's order.", "The formation energy is relative to diamond Ge, trigonal Te and trigonal Se.", "The relaxed crystal is itself among the listed phases, one from the Materials Project.", "With spin–orbit coupling a gap in r²SCAN+rVV10 is usually too narrow, so it needn't be nearer the real one than the gap without."], "caution": "Some of these results are doubtful; see the notes after them.", "values": {"formation_energy_eV_per_atom": -0.062, "energy_above_hull_meV_per_atom": 64, "cohesive_energy_eV_per_atom": 3.38, "band_gap_eV": 0.15, "gap_is_direct": true, "least_direct_gap_eV": 0.15, "density_g_per_cm3": 6.21, "volume_Å3_per_atom": 24.59, "magnetic_order": "none", "formation_energy_with_spin_orbit_eV_per_atom": -0.056, "band_gap_with_spin_orbit_eV": 0.0, "states_at_fermi_level_with_spin_orbit_per_eV_per_atom": 0.002, "dimensions_of_bonding": 3, "is_polar": false, "nearest_neighbours_Å": {"Ge–Se": 2.83, "Ge–Te": 2.95}, "neighbours": {"Ge1": "6 Te at 2.95 Å [GeTe₆ octahedron]", "Ge2": "3 Se at 2.83 Å and 3 Te at 2.95 Å [GeSe₃Te₃ octahedron]", "Te": "6 Ge at 2.95 Å", "Se": "6 Ge at 2.83 Å"}, "shortest_distances_of_other_pairs_Å": {"Ge–Ge": 3.88}, "lowest_mixture_of_other_formulas": [{"formula": "GeTe", "space_group": "R-3m", "share_of_atoms": 0.667, "formation_energy_eV_per_atom": -0.069, "structure_is_from": "Alexandria"}, {"formula": "GeSe", "space_group": "R-3m", "share_of_atoms": 0.333, "formation_energy_eV_per_atom": -0.242, "structure_is_from": "Alexandria"}], "energy_above_that_mixture_meV_per_atom": 64}, "structure": {"cell": {"a": 4.118, "c": 10.044}, "sites": [["Ge", "1a", 0, 0, 0], ["Ge", "2d", "1/3", "2/3", 0.3473], ["Te", "2d", "1/3", "2/3", 0.8261], ["Se", "1b", 0, 0, 0.5]], "relaxed_in": "r²SCAN+rVV10", "before_relaxation": {"source": "a calculated one from the Materials Project", "space_group": "P-3m1", "cell": {"a": 4.164, "c": 10.224}, "sites": [["Ge", "1a", 0, 0, 0], ["Ge", "2d", "1/3", "2/3", 0.3439], ["Te", "2d", "1/3", "2/3", 0.8299], ["Se", "1b", 0, 0, 0.5]]}}, "notes_on_the_results": {"notes": ["A learned potential took the relaxation's first steps, and DFT finished it. Its relaxation looked for no distortion of lower symmetry, except any that an order of spins or orbitals brings. A separate calculation of its harmonic phonons, in the same method, gave an imaginary mode. That may mean that the crystal would distort at 0 K. These values are for the structure as given.", "The values with spin–orbit coupling rest on a further run, with no atom moved. All the others leave it out. The states at the Fermi level that it has with the coupling are averaged over about 0.1 eV, and the mesh of k-points doesn't resolve so few.", "With a gap as narrow as this crystal's, r²SCAN+rVV10 can put the wrong valley lowest, as it does in Ge.", "Through its 6 Te, Ge1 shares edges with 12 Ge, and corners with 6 Ge (Ge–Te–Ge 180°). Through its 3 Te and 3 Se, Ge2 shares edges with 12 Ge, and corners with 6 Ge (Ge–Se/Te–Ge 180°).", "Another structure of this formula, one from OQMD in space group P3m1, lies 19 meV per atom below the crystal. That structure has a formation energy of −0.082 eV per atom and 25.8 Å³ per atom, and is listed with 6 atoms in its primitive cell. On its own mesh of k-points, that structure's gap is 0.8 eV in r²SCAN+rVV10 (a full calculation, which looks between those k-points, may find it up to 1 eV narrower, or closed).", "The GeSe in the mixture lies 29 meV per atom below a measured form, which is in space group Pnma (COD 1528768).", "No moments survive from a start with parallel spins.", "The band gap is direct, at A.", "With spin–orbit coupling any gap is at most 0.03 eV.", "In r²SCAN+rVV10, a gap as narrow as this crystal's is often half the real one, or less."]}, "run_times": {"relaxation_and_ground_state": ["The learned potential PET-MAD, first guess at the structure, which DFT may not use (6 atoms): 10 s on 4 vCPUs (Intel Xeon).", "r²SCAN+rVV10 single point, 3 runs (6 atoms): from 4 s (72 k-points) to 6 s (243 k-points) on 4 vCPUs (AMD EPYC), summing to 16 s.", "r²SCAN+rVV10 relaxation (6 atoms, 144 k-points, 6 steps): 9 s on 4 vCPUs (AMD EPYC).", "r²SCAN+rVV10 single point with band energies, 3 runs (6 atoms, 144 k-points): from 7 s (bands at 27 k-points) to 14 s (bands at 112 k-points) on 4 vCPUs (AMD EPYC), summing to 30 s.", "r²SCAN+rVV10+SOC single point with band energies (6 atoms, 72 k-points, bands at 8 k-points): 6 s on 4 vCPUs (AMD EPYC).", "r²SCAN+rVV10+SOC single point with density of states (6 atoms, 144 k-points, 1,152-point k-mesh for the density of states): 17 s on 16 vCPUs (AMD EPYC).", "Together these used 9.3 vCPU-minutes."]}}